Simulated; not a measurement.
{"material": "amorphous B₂Si₂O₇ on monolayer MoTe₂", "family": "amorphous insulators on monolayer channels", "design": {"channel": "MoTe2", "host": "Si", "guest": "B", "share": 0.5, "nitrogen": 0}, "what": "one cell of amorphous B₂Si₂O₇", "formula": "B22O77Si22", "method": "Quenched from the melt with the learned potential PET-MAD, which also gave the vibrations, and relaxed with its cell in r²SCAN (our DFT code). The gap with vibrations is from one snapshot, so its difference from the gap at rest is noisy. A gap is at Γ. It passes over one filled level for every 20 anions, and up to as many empty ones that are spread over fewer than ten atoms. The optical permittivity is from r²SCAN in VASP.", "check_against_measurements": {"summary": "This method failed its check, against 20 barriers for holes by photoemission on MoS₂ and WS₂ of one or more layers. A change of insulator was 1.31 eV off (root mean square), where 0.5 was allowed and predicting no change gives 1.28. The values were 1.0 eV off, and the worst, one each of TiO₂ and ZnO, 2.5 eV. Three changes of channel on silica were 0.95 eV off, against 0.57. Six conduction edges by internal photoemission were from 0.4 eV too low to 1.4 eV too high. These figures are from before hydrogen was tethered to the anions in the melt. The channel's gap, which the barrier for electrons subtracts, is unchecked, as are the density, the permittivity and the bonds.", "properties": {}}, "caveats": ["By our own rule, a cell is partly crystallised if its cations' strongest Bragg peak is over half a perfect crystal's. Glassy ones have 0.15 to 0.4 of it, and some lie between.", "The hybrid's gaps of these glasses can miss those of real films by about 2 eV either way. Silica's is 9.9 eV against a measured 8.9 (Afanas'ev and Stesmans, 2000)."], "quench_ps": 13.8, "partly_crystallised": false, "density_g_cm3": 2.031, "optical_permittivity_zz": 2.113, "gap_ev": {"r2scan": 6.592, "hse06": 7.703, "dielectric_dependent_pbe0": 10.775, "dielectric_dependent_pbe0_with_vibrations": 10.325}, "cations": {"B": {"anions_around": 3.0, "median_bond_angstrom": 1.366}, "Si": {"anions_around": 4.0, "median_bond_angstrom": 1.619}}, "largest_force_left_ev_angstrom": 0.035, "structure_from_learned_potential": {"lattice_angstrom": [[11.915, 0.0, 0.0], [0.0, 11.915, 0.0], [0.0, 0.0, 11.915]], "sites_fractional": [["O", 0.7706, 0.5882, 0.4254], ["B", 0.0197, 0.056, 0.1403], ["Si", 0.211, 0.5271, 0.4202], ["B", 0.6499, 0.837, 0.3992], ["Si", 0.199, 0.7417, 0.7769], ["O", 0.5555, 0.4388, 0.9575], ["O", 0.0629, 0.193, 0.336], ["O", 0.7159, 0.0984, 0.1623], ["O", 0.336, 0.5317, 0.4742], ["Si", 0.1782, 0.68, 0.2277], ["O", 0.1137, 0.7836, 0.8735], ["Si", 0.9329, 0.1914, 0.3763], ["O", 0.3375, 0.4485, 0.926], ["O", 0.9098, 0.0781, 0.1164], ["Si", 0.0876, 0.8953, 0.944], ["B", 0.8061, 0.5322, 0.1373], ["O", 0.7543, 0.3327, 0.0016], ["B", 0.1719, 0.1628, 0.3547], ["O", 0.9442, 0.0848, 0.7179], ["Si", 0.4309, 0.6288, 0.4709], ["O", 0.8846, 0.7781, 0.4592], ["O", 0.9883, 0.2972, 0.6463], ["O", 0.47, 0.1022, 0.7513], ["O", 0.0729, 0.6231, 0.1629], ["O", 0.2978, 0.6446, 0.1732], ["O", 0.7012, 0.4296, 0.5642], ["Si", 0.7256, 0.909, 0.5908], ["O", 0.6567, 0.8152, 0.5142], ["Si", 0.4801, 0.1634, 0.874], ["O", 0.5544, 0.5792, 0.494], ["O", 0.9163, 0.6837, 0.2751], ["O", 0.4001, 0.7185, 0.5663], ["Si", 0.4415, 0.055, 0.0906], ["O", 0.9773, 0.6996, 0.6132], ["O", 0.2176, 0.4263, 0.3261], ["O", 0.214, 0.8462, 0.69], ["O", 0.202, 0.9677, 0.9728], ["O", 0.5949, 0.3488, 0.1564], ["B", 0.6881, 0.4553, 0.6749], ["Si", 0.8193, 0.7019, 0.3689], ["O", 0.3169, 0.3481, 0.1252], ["O", 0.5164, 0.1278, 0.1772], ["Si", 0.4273, 0.6502, 0.2194], ["B", 0.3035, 0.9082, 0.6526], ["Si", 0.4559, 0.5091, 0.8996], ["O", 0.1547, 0.6319, 0.7112], ["B", 0.9001, 0.773, 0.5723], ["B", 0.6484, 0.2696, 0.7648], ["Si", 0.9976, 0.1648, 0.62], ["O", 0.0395, 0.8551, 0.0655], ["O", 0.8569, 0.1043, 0.3056], ["O", 0.3083, 0.0908, 0.09], ["O", 0.4545, 0.6329, 0.9549], ["B", 0.0032, 0.0697, 0.8157], ["O", 0.6561, 0.1926, 0.6804], ["O", 0.5341, 0.7165, 0.7153], ["Si", 0.3003, 0.3351, 0.261], ["B", 0.4508, 0.7695, 0.6561], ["O", 0.1713, 0.3057, 0.9769], ["O", 0.1171, 0.5263, 0.5192], ["O", 0.5915, 0.9296, 0.3643], ["O", 0.4271, 0.3457, 0.3107], ["B", 0.8267, 0.0943, 0.1958], ["B", 0.4476, 0.8272, 0.0869], ["O", 0.6278, 0.4287, 0.3564], ["B", 0.621, 0.1222, 0.2246], ["B", 0.5603, 0.6044, 0.7265], ["O", 0.9772, 0.4927, 0.6762], ["O", 0.7405, 0.0117, 0.4991], ["O", 0.8381, 0.8458, 0.638], ["O", 0.4117, 0.8748, 0.6806], ["O", 0.495, 0.066, 0.9666], ["O", 0.8832, 0.3182, 0.3533], ["Si", 0.057, 0.5899, 0.626], ["O", 0.1275, 0.124, 0.6087], ["Si", 0.6503, 0.4089, 0.0471], ["B", 0.3871, 0.7197, 0.9251], ["O", 0.5904, 0.2428, 0.861], ["O", 0.875, 0.2934, 0.1577], ["O", 0.4532, 0.9289, 0.1356], ["O", 0.9288, 0.1512, 0.5048], ["O", 0.8884, 0.6004, 0.0988], ["B", 0.2036, 0.0676, 0.5432], ["O", 0.9993, 0.9705, 0.8726], ["B", 0.8568, 0.3039, 0.0436], ["B", 0.208, 0.0542, 0.0487], ["O", 0.6929, 0.3752, 0.7562], ["B", 0.0822, 0.8792, 0.1714], ["O", 0.2849, 0.0008, 0.5894], ["B", 0.8601, 0.3611, 0.2495], ["O", 0.0706, 0.1556, 0.8526], ["O", 0.4821, 0.5276, 0.7669], ["O", 0.1591, 0.8142, 0.2237], ["O", 0.8276, 0.4693, 0.2333], ["Si", 0.5752, 0.0814, 0.6652], ["O", 0.4877, 0.5302, 0.2117], ["O", 0.5369, 0.0792, 0.5337], ["Si", 0.0602, 0.2794, 0.9067], ["O", 0.9439, 0.2845, 0.9746], ["O", 0.7107, 0.7738, 0.3243], ["O", 0.3934, 0.8164, 0.9859], ["O", 0.6491, 0.9667, 0.689], ["Si", 0.3025, 0.333, 0.9895], ["O", 0.0494, 0.9766, 0.2209], ["O", 0.206, 0.0835, 0.4303], ["O", 0.1067, 0.1031, 0.082], ["B", 0.0064, 0.388, 0.7124], ["O", 0.3762, 0.2387, 0.9214], ["O", 0.6291, 0.1416, 0.3388], ["B", 0.961, 0.6366, 0.1802], ["O", 0.4286, 0.6904, 0.3497], ["O", 0.316, 0.7081, 0.8362], ["O", 0.7071, 0.5277, 0.083], ["Si", 0.6234, 0.0452, 0.4332], ["O", 0.2532, 0.2128, 0.2921], ["Si", 0.5339, 0.4119, 0.2609], ["Si", 0.6656, 0.5085, 0.4589], ["O", 0.1807, 0.6432, 0.3571], ["O", 0.0548, 0.3788, 0.8147], ["O", 0.4931, 0.7403, 0.1453], ["O", 0.6657, 0.5666, 0.7024]]}, "structure_after_r2scan": {"lattice_angstrom": [[11.35, 0.755, 0.133], [0.755, 12.682, 0.124], [0.133, 0.124, 11.909]], "sites_fractional": [["O", 0.769, 0.5776, 0.4198], ["B", 0.0232, 0.0688, 0.1369], ["Si", 0.1998, 0.5305, 0.4253], ["B", 0.6167, 0.8456, 0.4228], ["Si", 0.1861, 0.7472, 0.7776], ["O", 0.5587, 0.422, 0.9516], ["O", 0.0746, 0.1771, 0.33], ["O", 0.7124, 0.1101, 0.1641], ["O", 0.3308, 0.5398, 0.4712], ["Si", 0.1482, 0.6826, 0.2282], ["O", 0.0878, 0.7945, 0.8701], ["Si", 0.9387, 0.2132, 0.3694], ["O", 0.3303, 0.4365, 0.9311], ["O", 0.9124, 0.119, 0.119], ["Si", 0.0718, 0.9025, 0.9406], ["B", 0.7959, 0.5404, 0.1191], ["O", 0.7738, 0.3248, 0.0116], ["B", 0.1921, 0.1628, 0.3554], ["O", 0.9574, 0.1212, 0.7165], ["Si", 0.4202, 0.6287, 0.4735], ["O", 0.8647, 0.7529, 0.4686], ["O", 0.986, 0.3211, 0.6463], ["O", 0.4651, 0.1357, 0.763], ["O", 0.0517, 0.6336, 0.1525], ["O", 0.2816, 0.6584, 0.1766], ["O", 0.7207, 0.4205, 0.5603], ["Si", 0.7116, 0.9196, 0.5953], ["O", 0.6325, 0.8351, 0.5382], ["Si", 0.5129, 0.1644, 0.8864], ["O", 0.552, 0.5721, 0.497], ["O", 0.8832, 0.6901, 0.269], ["O", 0.3867, 0.7108, 0.5732], ["Si", 0.4683, 0.0237, 0.0706], ["O", 0.9504, 0.6836, 0.6357], ["O", 0.2116, 0.4288, 0.3421], ["O", 0.1991, 0.8444, 0.6882], ["O", 0.1996, 0.9418, 0.971], ["O", 0.6034, 0.3575, 0.1592], ["B", 0.7004, 0.4343, 0.6726], ["Si", 0.7952, 0.6944, 0.3774], ["O", 0.3109, 0.357, 0.1385], ["O", 0.5066, 0.0934, 0.1727], ["Si", 0.4153, 0.6518, 0.2253], ["B", 0.2921, 0.8982, 0.6556], ["Si", 0.4453, 0.4968, 0.9036], ["O", 0.1547, 0.6422, 0.716], ["B", 0.8827, 0.7614, 0.5804], ["B", 0.666, 0.257, 0.7549], ["Si", 0.0022, 0.1963, 0.6148], ["O", 0.0132, 0.8745, 0.062], ["O", 0.8458, 0.1485, 0.3068], ["O", 0.3257, 0.0501, 0.0594], ["O", 0.4338, 0.6095, 0.9671], ["B", 0.0205, 0.0856, 0.8102], ["O", 0.6481, 0.2012, 0.6609], ["O", 0.5296, 0.6915, 0.7187], ["Si", 0.3038, 0.3404, 0.2745], ["B", 0.4438, 0.7521, 0.6598], ["O", 0.1964, 0.2795, 0.9825], ["O", 0.112, 0.5306, 0.5338], ["O", 0.5568, 0.9385, 0.3817], ["O", 0.4366, 0.3489, 0.3176], ["B", 0.8223, 0.1252, 0.1992], ["B", 0.4716, 0.8062, 0.075], ["O", 0.638, 0.4256, 0.3587], ["B", 0.6072, 0.1123, 0.2233], ["B", 0.5556, 0.5834, 0.7313], ["O", 0.0025, 0.4928, 0.7141], ["O", 0.7239, 0.0059, 0.4919], ["O", 0.8328, 0.8506, 0.6361], ["O", 0.4062, 0.8561, 0.6829], ["O", 0.5371, 0.0548, 0.957], ["O", 0.9054, 0.338, 0.3325], ["Si", 0.0563, 0.5881, 0.6479], ["O", 0.1401, 0.1535, 0.5896], ["Si", 0.6583, 0.4051, 0.0446], ["B", 0.3843, 0.7069, 0.9294], ["O", 0.6321, 0.2193, 0.8586], ["O", 0.9385, 0.3275, 0.1338], ["O", 0.5065, 0.9006, 0.1012], ["O", 0.9253, 0.1916, 0.5028], ["O", 0.8586, 0.6207, 0.0902], ["B", 0.2154, 0.074, 0.5394], ["O", 0.9967, 0.9949, 0.8655], ["B", 0.8925, 0.3122, 0.0303], ["B", 0.2164, 0.0274, 0.0343], ["O", 0.7098, 0.3523, 0.7489], ["B", 0.0529, 0.8876, 0.1696], ["O", 0.2724, 0.9922, 0.5998], ["B", 0.8908, 0.3807, 0.2268], ["O", 0.1089, 0.1409, 0.847], ["O", 0.4704, 0.5217, 0.7714], ["O", 0.1091, 0.8086, 0.2334], ["O", 0.8302, 0.4791, 0.2132], ["Si", 0.5645, 0.1046, 0.6644], ["O", 0.477, 0.5309, 0.2257], ["O", 0.5111, 0.0972, 0.5396], ["Si", 0.0989, 0.2612, 0.8932], ["O", 0.9653, 0.2868, 0.9412], ["O", 0.6699, 0.7687, 0.3531], ["O", 0.4148, 0.7964, 0.9763], ["O", 0.6426, 0.9902, 0.6943], ["Si", 0.316, 0.3294, 0.0057], ["O", 0.0389, 0.9859, 0.2141], ["O", 0.2385, 0.0827, 0.427], ["O", 0.1182, 0.0925, 0.0749], ["B", 0.0353, 0.3859, 0.7165], ["O", 0.4235, 0.2422, 0.9638], ["O", 0.6016, 0.1327, 0.3361], ["B", 0.932, 0.6486, 0.1715], ["O", 0.4109, 0.6926, 0.3542], ["O", 0.3073, 0.7132, 0.8431], ["O", 0.7011, 0.5217, 0.06], ["Si", 0.5947, 0.0473, 0.4354], ["O", 0.2675, 0.2254, 0.3058], ["Si", 0.5383, 0.4154, 0.2676], ["Si", 0.6728, 0.4996, 0.4579], ["O", 0.148, 0.6349, 0.3543], ["O", 0.1172, 0.3448, 0.7923], ["O", 0.4919, 0.7253, 0.1514], ["O", 0.6675, 0.5371, 0.7082]]}, "run_times": ["r²SCAN and HSE06 on the channel in our DFT code, 2 runs (3 to 12 atoms): 17 to 235 s each on 16 vCPUs (AMD EPYC, Intel Xeon).", "melt, quench and vibrations of the glass with PET-MAD, 6 runs (121 atoms): 1,122 to 1,188 s each on 4 vCPUs (Intel Xeon).", "r²SCAN relaxation of the glass in our DFT code, 6 runs (121 atoms): 136 to 361 s each on 16 vCPUs (AMD EPYC, Intel Xeon).", "levels of the glass in our DFT code, once with HSE06 and twice with dielectric-dependent PBE0, 6 runs (121 atoms): 180 to 384 s each on 16 vCPUs (AMD EPYC, Intel Xeon).", "melt and quench of the film with PET-MAD, 16 runs (177 atoms): 1,316 to 3,251 s each on 4 vCPUs (AMD EPYC, Intel Xeon).", "relaxation of the sheet on the film with PET-MAD and D3, 16 runs (213 atoms): 492 to 1,033 s each on 4 vCPUs (AMD EPYC, Intel Xeon).", "r²SCAN+rVV10 relaxation of the stack in our DFT code, 16 runs (213 atoms): 92 to 293 s each on 16 vCPUs (AMD EPYC, Intel Xeon)."]}